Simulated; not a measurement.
{"formula": "EuPd2Si2", "space_group": "I4/mmm", "property": "the optical frequencies, with the atoms that move in each", "method": {"name": "lattice dynamics at Γ, starting from the crystal as relaxed in PBE0", "program": "our DFT code", "run_in": "PBE0", "as_run": ["Our DFT code calculated the vibrations at Γ from displacements in PBE0, for the relaxed crystal, in its magnetic order. No second code here has checked a metal's vibrations in a hybrid."], "in_general": "The harmonic frequencies at the zone centre of the primitive cell are calculated in the ground state's own method and magnetic order, for a metal or an insulator. They leave out the longitudinal shift, anharmonicity and the rest of the zone, so they can't show that a crystal is stable. Against 15 or more crystals' measurements, r²SCAN's and HSE06's highest frequency was typically 2 or 3% off, more if soft. Our DFT code gives the force constants, or VASP the forces on displaced atoms, from which our own scripts take them. The scripts impose the crystal's symmetry and the acoustic sum rule, and find the modes."}, "values": {"lowest_optical_vibration_at_Γ_in_cm⁻¹": 104, "highest_vibration_at_Γ_without_the_longitudinal_shift_in_cm⁻¹": 380}, "structure": {"cell": {"a": 4.266, "c": 9.884}, "sites": [["Eu", "2a", 0, 0, 0], ["Pd", "4d", 0, 0.5, 0.25], ["Si", "4e", 0, 0, 0.3764]], "relaxed_in": "PBE0", "starting_structure": "a calculated one from the Materials Project"}, "notes_on_the_results": {"notes": ["Our DFT code calculated the vibrations at Γ from displacements in PBE0, for the relaxed crystal, in its magnetic order. No second code here has checked a metal's vibrations in a hybrid.", "Optical vibrations at Γ in cm⁻¹, each with the element that has the largest share of its kinetic energy: 104 (×2, 94% Pd), 110 (×2, 62% Eu), 115 (100% Pd), 136 (64% Eu), 257 (81% Si), 270 (×2, 86% Si), 285 (×2, 94% Si), 380 (100% Si).", "Each element's frequency in cm⁻¹, if one of its atoms moved in every primitive cell, all in step, with the other atoms held, as a root mean square over sites and directions: Eu 100, Pd 121 and Si 282. The root mean square of all the frequencies at Γ, with the three acoustic ones as zero, is 199 cm⁻¹."]}, "run_times": {"this_calculation": ["Our DFT code, PBE0 finite-difference Γ-point phonons with their ground state (10 atoms, 486 k-points, spin-polarised): 96 min on 32 vCPUs (AMD EPYC).", "Our DFT code, r²SCAN single point with band energies (10 atoms, 486 k-points, bands at 126 k-points, spin-polarised): 13 s on 16 vCPUs (AMD EPYC).", "Together these used 51 vCPU-hours."]}}